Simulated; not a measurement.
{"formula": "SiSeS", "space_group": "Ima2", "property": "electric field gradients and quadrupole couplings", "method": {"name": "r²SCAN+rVV10", "program": "dft", "known_error": "In our tests on 74 crystals, 83 quadrupole couplings of various elements lay typically 10% from the measured ones, and within 25% four times in five, though small ones can be far off."}, "notes": ["The gradients are for atoms at rest. Vzz is the tensor's principal value of largest size. A coupling is the size of eQVzz/h, for the isotope's tabulated quadrupole moment Q (Stone, IAEA, INDC(NDS)-0833, 2021).", "The remaining notes are on the crystal's structure and ground state.", "The gap in r²SCAN+rVV10 is typically 20 to 30% too narrow, by our tests."], "values": {"sites": {"Si": {"Vzz_1e21_V_per_m2": -0.36, "asymmetry": 0.41}, "Se": {"Vzz_1e21_V_per_m2": -31.7, "asymmetry": 0.42}, "S": {"Vzz_1e21_V_per_m2": -12.8, "asymmetry": 0.67, "Vzz_axis": "at 89° to its shortest bond (to Si)", "isotope": "33S", "quadrupole_coupling_size_MHz": 21.5, "highest_NQR_line_MHz": 11.5}}}, "structure": {"cell": {"a": 5.672, "b": 5.731, "c": 9.7}, "sites": [["Si", "4a", 0, 0, 0], ["Se", "4b", 0.25, 0.2289, 0.1238], ["S", "4b", 0.25, 0.6974, 0.383]], "relaxed_in": "r²SCAN+rVV10", "starting_structure": "a calculated one from the Open Quantum Materials Database"}, "ground_state": {"method": "r²SCAN+rVV10", "program": "dft", "energy_above_hull_meV_per_atom": 15, "magnetic_order": "none"}, "notes_on_the_results": {"notes": ["By Löwdin's projections, S's p orbital along the axis of Vzz holds 1.76 electrons, and the two across it 1.39 each on average. These counts move charge from anions to cations, so they compare only between sites with like neighbours, and to about 0.03 electron. In our tests such counts followed large changes of a gradient, but not always those of about 10%."]}, "run_times": {"this_property": ["r²SCAN+rVV10 single point with electric field gradients (6 atoms, 245 k-points): 17 s on 4 vCPUs (AMD EPYC).", "r²SCAN+rVV10 single point (6 atoms, 245 k-points): 20 s on 4 vCPUs (AMD EPYC).", "Together these used 2.5 vCPU-minutes."]}}